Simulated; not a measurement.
{"formula": "LaCu9Al2", "space_group": "I4_1/amd", "property": "optical response and colour of a metal", "method": {"name": "r²SCAN", "program": "dft", "known_error": "In our tests on 21 metals, its reflectance near 633 nm missed the measured one by 4 percentage points in the median, but by 19 to 28 in copper, TiN and AuAl₂, and in an earlier test by 38 in VN."}, "notes": ["The spectrum is that of independent particles, without local fields or spin–orbit coupling. The free electrons' damping isn't calculated, but taken as 0.1 eV. The transitions between bands are smeared by 0.1 eV, and their lifetimes, which would smooth peaks and dips, are left out.", "A reflectance is a flat surface's at normal incidence, and the colour is that of its mirror reflection in daylight. They and ε are means over polarisations. The film is free-standing and has that mean ε, and the sunlight is AM1.5G. The sphere is far smaller than the wavelength, and a value for a range is a mean over photon energy.", "r²SCAN puts the filled d bands of Cu too high, so any transitions from them begin too low, in a true metal by some tenths of an eV. r²SCAN misplaces the f levels of La, so the transitions from or to them are unreliable.", "The lowest plasmon is taken as the first energy at which ε₁ rises through zero with an ε₂ under 2, or under 5 if that zero is sharp. The strongest peak of energy loss can lie far higher. Over 8 eV ε₁ often grazes zero, so the plasmon can be many eV wide, and another zero could have counted. Its energy hasn't been tested against measurement."], "values": {"unscreened_plasma_energy_of_free_electrons_eV": 4.3, "least_unscreened_plasma_energy_over_polarisations_eV": 4.24, "polarisation_of_plasmon_and_onset": "none, as they are those of the mean ε", "lowest_plasmon_eV": 12.6, "interband_onset_eV": null, "reflectance_percent": {"450 nm": 54, "550 nm": 58, "633 nm": 72, "650 nm": 74}, "permittivity_at_633_nm": {"ε1": -11, "ε2": 9.4}, "interband_ε2": {"0.5 eV": 171, "0.75 eV": 70, "1 eV": 42, "1.25 eV": 22, "1.5 eV": 14, "2 eV": 9.0, "3 eV": 9.7, "5 eV": 6.6}, "plasmonic_quality_−ε1/ε2_at_633_nm": 1.2, "colour_CIELAB": {"L*": 82, "a*": 7, "b*": 6, "C*": 9}, "sunlight_absorbed_by_an_opaque_piece_percent": 26, "daylight_through_a_10_nm_film_percent": 37, "width_of_hyperbolic_range_eV": 0.0, "absorption_of_a_small_sphere_in_water_um2_per_um3": {"400 to 700 nm": 23, "700 to 1350 nm": 2.8}, "mean_interband_ε2_from_800_to_2500_nm": 52}, "structure": {"origin_choice": 2, "cell": {"a": 10.116, "c": 6.624}, "sites": [["La", "4a", 0, 0.75, 0.125], ["Cu", "4b", 0, 0.25, 0.375], ["Cu", "32i", 0.1241, 0.041, 0.1855], ["Al", "8d", 0, 0, 0.5]], "relaxed_in": "r²SCAN", "starting_structure": "a calculated one from the Alexandria database"}, "ground_state": {"method": "r²SCAN", "program": "dft", "energy_above_hull_meV_per_atom": 33, "magnetic_order": "none"}, "notes_on_the_results": {"notes": ["The free electrons' plasma energy is 4.30 eV (4.2 across c and 4.4 along c). With the transitions between bands, the lowest plasmon lies at 12.60 eV, where the mean ε₁ rises through zero and ε₂, with the free electrons' part, is 1.2.", "The mean ε₂ of the transitions between bands is already over 1 at 0.3 eV, the lowest energy that is looked at, so no onset is given. A clear window, in which it stays under 1 just above the plasmon, is looked for only where the plasmon lies under 5 eV.", "At 633 nm, depending on the polarisation, it reflects 73% across c and 69% along c, a contrast of 4 points.", "The absorption of a small sphere of it in water has no strong, clear peak between 0.5 and 5 eV, but rises to 77 μm² per μm³ by 5 eV. The sphere's plasmon needs ε₁ near −3.5 and a small ε₂."]}, "run_times": {"this_property": ["r²SCAN single point with independent-particle optics (24 atoms, 180 k-points, 90-point k-mesh for the optics, 321 bands, k·p interpolation between the k-points): 5.4 min on 4 vCPUs (Intel Xeon)."]}}